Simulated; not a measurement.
{"formula": "Zn4MnTe4Se", "space_group": "I-4", "property": "phonon spectrum", "method": {"name": "harmonic phonons by finite displacements in r²SCAN+rVV10", "program": "The DFT code for the forces and phonopy 4.13 for the dynamical matrices, with our own scripts for the force constants, their interpolation and the sums", "known_error": "In our tests of r²SCAN on magnetic insulators, mostly with a U, the highest optical frequency at Γ, without any longitudinal shift, was typically 1% from the measured one and at worst 35% (17 crystals), and the entropy, which lacks the spins' part, up to 22% too low (4). Those tests had phonopy's usual interpolation, and not this one, which hasn't been tested against measurement. It's least sure for the softest sound waves, which it can make too stiff or too soft, and so for the displacements, above all in layers, chains or molecules."}, "notes": ["The force constants are from frozen waves at 4 distinct wavevectors, on a superlattice that is at least 12 Å across.", "The LO–TO splitting is from Born charges and ε∞ found by perturbation theory with PBEsol+U, on the crystal as relaxed in PBEsol+U, with a U of 3.9 eV on Mn, so the longitudinal modes and the highest frequency are less sure than the rest.", "The optical frequencies at Γ are without the shift of the longitudinal modes.", "The sums over the modes are given whether or not the crystal survives to each temperature, and leave out anharmonicity, thermal expansion and the spins' part.", "An instability between the calculated wavevectors could be missed, as could a weak one to a uniform strain.", "The Debye temperature is that of a Debye spectrum with the same mean frequency, and can lie far from the usual one, which rests on the sound waves.", "Wavevectors q are in the reciprocal axes of the conventional cell. After ≡ comes the shortest equivalent one.", "The values leave out spin–orbit coupling.", "The remaining notes are on the crystal's structure and ground state.", "Without a U, the gap in r²SCAN+rVV10 of a compound with moments on an open d shell can be several times too narrow.", "With spin–orbit coupling a gap in r²SCAN+rVV10 is usually too narrow, so it needn't be nearer the real one than the gap without.", "r²SCAN+rVV10 can choose the wrong magnetic order, or give one to a crystal that really has none."], "caution": "The crystal's structure or ground state is in some doubt; see the notes after the results.", "values": {"has_imaginary_modes": false, "highest_frequency_cm-1": 220, "optical_frequencies_at_gamma_cm-1": [62, 62, 65, 65, 75, 75, 75, 75, 121, 136, 136, 136, 170, 170, 170, 172, 174, 176, 176, 177, 185, 199, 200, 200, 205, 205, 207], "highest_longitudinal_frequency_at_gamma_cm-1": 220, "frequencies_at_zone_boundary_cm-1": {"q = (1/2, 1/2, 0)": [39, 42, 45, 52, 56, 57, 59, 62, 78, 80, 85, 88, 132, 141, 151, 164, 172, 173, 174, 174, 176, 177, 183, 189, 198, 201, 204, 206, 211, 217], "q = (1/2, 0, 1/2)": [41, 42, 46, 50, 54, 58, 60, 62, 76, 76, 103, 110, 125, 134, 141, 169, 172, 173, 175, 175, 176, 179, 181, 191, 200, 200, 202, 205, 207, 214], "q = (0, 0, 1) ≡ (1, 0, 0)": [47, 51, 51, 55, 56, 56, 61, 62, 62, 62, 107, 107, 117, 117, 149, 172, 173, 173, 174, 177, 177, 178, 185, 197, 199, 199, 203, 206, 213, 213]}, "dispersion_cm-1": {"(ζ, 0, 0)": {"ζ = 0": [0, 0, 0, 62, 62, 65, 65, 75, 75, 75, 75, 121, 136, 136, 136, 170, 170, 171, 172, 174, 177, 177, 184, 185, 199, 200, 204, 205, 207, 219], "ζ = 1/2*": [33, 36, 50, 56, 57, 59, 61, 65, 70, 72, 74, 115, 126, 138, 144, 169, 172, 173, 175, 175, 176, 179, 183, 190, 199, 201, 204, 205, 209, 216], "ζ = 1": [47, 51, 51, 55, 56, 56, 61, 62, 62, 62, 107, 107, 117, 117, 149, 172, 173, 173, 174, 177, 177, 178, 185, 197, 199, 199, 203, 206, 213, 213]}, "(ζ, ζ, 0)": {"ζ = 0": [0, 0, 0, 62, 62, 65, 65, 75, 75, 75, 75, 121, 136, 136, 136, 170, 170, 171, 172, 174, 177, 177, 184, 185, 199, 200, 204, 205, 207, 219], "ζ = 1/4*": [21, 28, 45, 55, 56, 60, 62, 67, 70, 76, 80, 113, 131, 140, 145, 165, 171, 173, 174, 175, 176, 177, 183, 188, 199, 201, 204, 206, 207, 218], "ζ = 1/2": [39, 42, 45, 52, 56, 57, 59, 62, 78, 80, 85, 88, 132, 141, 151, 164, 172, 173, 174, 174, 176, 177, 183, 189, 198, 201, 204, 206, 211, 217]}, "(0, 0, ζ)": {"ζ = 0": [0, 0, 0, 62, 62, 65, 65, 75, 75, 75, 75, 121, 136, 136, 136, 170, 170, 172, 172, 177, 177, 177, 180, 185, 200, 200, 205, 205, 206, 220], "ζ = 1/2*": [48, 48, 49, 53, 53, 53, 63, 65, 67, 67, 93, 122, 133, 133, 133, 171, 173, 173, 175, 175, 176, 179, 179, 192, 200, 200, 201, 206, 206, 214], "ζ = 1": [47, 51, 51, 55, 56, 56, 61, 62, 62, 62, 107, 107, 117, 117, 149, 172, 173, 173, 174, 177, 177, 178, 185, 197, 199, 199, 203, 206, 213, 213]}}, "density_of_states": {"bin_width_cm-1": 20, "percent_of_modes": [0, 3, 18, 14, 2, 3, 9, 2, 24, 9, 17]}, "mean_frequency_cm-1": 133, "mean_frequency_by_element_cm-1": {"Zn": 139, "Mn": 164, "Te": 114, "Se": 155}, "debye_temperature_of_the_mean_frequency_K": 255, "widest_gap_cm-1": 13, "branch_groups": [{"branches": 15, "range_cm-1": [0, 151], "kinetic_energy_percent": {"Te": 54, "Zn": 32}}, {"branches": 15, "range_cm-1": [164, 220], "kinetic_energy_percent": {"Zn": 48, "Te": 26, "Mn": 14, "Se": 11}}], "zero_point_energy_meV_per_atom": 24.7, "vibrational_free_energy_meV_per_atom": {"50 K": 24, "100 K": 18, "200 K": -7, "298 K": -44, "600 K": -199, "1000 K": -464}, "vibrational_entropy_J_per_K_mol_atoms": {"50 K": 6.5, "100 K": 16.3, "200 K": 30.7, "298 K": 40.1, "600 K": 57.2, "1000 K": 69.8}, "isochoric_heat_capacity_J_per_K_mol_atoms": {"50 K": 10.1, "100 K": 18.1, "200 K": 22.8, "298 K": 23.9, "600 K": 24.7, "1000 K": 24.9}, "isochoric_specific_heat_at_298_K_J_per_g_K": 0.264, "mean_on_site_force_constant_N_per_m": {"Zn": 87, "Mn": 100, "Te": 122, "Se": 130}, "rms_displacement_along_one_axis_at_298_K_Å": {"Zn": 0.124, "Mn": 0.125, "Te": 0.109, "Se": 0.103}, "rms_displacement_along_one_axis_at_0_K_Å": {"Zn": 0.05, "Mn": 0.051, "Te": 0.04, "Se": 0.043}, "rms_displacement_by_axis_at_298_K_Å": {"Zn": {"c": 0.123, "perpendicular to c": 0.124}, "Mn": {"c": 0.126, "perpendicular to c": 0.125}, "Te": {"c": 0.108, "perpendicular to c": 0.109}, "Se": {"c": 0.103, "perpendicular to c": 0.103}}}, "structure": {"cell": {"a": 9.534, "c": 6.04}, "sites": [["Zn", "8g", 0.0953, 0.3108, 0.4849], ["Mn", "2a", 0, 0, 0], ["Te", "8g", 0.1028, 0.7927, 0.7426], ["Se", "2c", 0, 0.5, 0.25]], "relaxed_in": "r²SCAN+rVV10", "starting_structure": "a calculated one, made by putting other elements into a structure from the Materials Project or the Crystallography Open Database and relaxing it with the learned potential PET-OMat"}, "ground_state": {"method": "r²SCAN+rVV10", "program": "dft", "energy_above_hull_meV_per_atom": 38, "magnetic_order": "antiferromagnetic"}, "notes_on_the_results": {"notes": ["For the interpolation, each force constant, apart from the dipoles' part, which is summed by Ewald's method, is shared among its pair's periodic images, with weights that fall as the seventh power of their distance, and the shares are then adjusted to meet Born and Huang's conditions of rotational invariance and zero stress. That leaves the modes at the superlattice's own wavevectors as they were calculated.", "The zone's boundary is listed only where a wave doubles the cell. The softest mode there has 45% of its kinetic energy on Te, 40% on Zn and 14% on Se, and moves the atoms mostly perpendicular to c.", "The forces are those of its calculated antiferromagnetic order at 0 K.", "The dispersion's lines are in the reciprocal axes of the conventional cell, and run from Γ up to the wave that doubles the primitive cell. A point with * is interpolated, which is least sure for the lowest branches, and can make a real mode imaginary, or an imaginary one real. At ζ = 0 the longitudinal modes have their shift for that direction.", "The remaining notes are on the crystal's structure and ground state.", "The ground state's band edges weren't searched for again with spin–orbit coupling, so its gap with that may be too wide."]}, "run_times": {"this_property": ["r²SCAN+rVV10 single point, 71 runs (spin-polarised): from 26 s (20 atoms, 64 k-points) to 2.6 min (40 atoms, 32 k-points) on 16 vCPUs, summing to 75 min.", "PBEsol+U single point (20 atoms, 16 k-points, spin-polarised): 22 s on 4 vCPUs (AMD EPYC).", "PBEsol+U single point (20 atoms, 72 k-points, spin-polarised): 18 s on 16 vCPUs (AMD EPYC).", "PBEsol+U relaxation (20 atoms, 16 k-points, spin-polarised, 5 steps): 9 s on 16 vCPUs (AMD EPYC).", "PBEsol+U single point with band energies, 2 runs (20 atoms, 72 k-points, spin-polarised): 14 s (bands at 3 k-points) and 31 s (bands at 38 k-points) on 16 vCPUs (AMD EPYC).", "PBEsol+U DFPT permittivity and Born charges with their ground state (20 atoms, 54 k-points, 128-point k-mesh for the density and further k-points of its own for the field's response, spin-polarised): 1.9 min on 32 vCPUs (AMD EPYC).", "phonopy, phonon spectrum and thermal properties from given force constants (10 atoms): 3 s on 4 vCPUs (AMD EPYC).", "phonopy, phonon spectrum and thermal properties from given force constants (10 atoms): 12 s on 1 vCPU (Intel Xeon).", "phonopy, phonon density of states from given force constants (10 atoms): 5 s on 1 vCPU (Intel Xeon).", "phonopy, phonon dispersion from given force constants (10 atoms): 1 s on 1 vCPU (Intel Xeon).", "Together these used 21 vCPU-hours."]}}